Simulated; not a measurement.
{"formula": "Y3Ag5", "space_group": "P-62m", "property": "orbital make-up of the electronic states", "method": {"name": "r²SCAN, with Löwdin's projections of the states", "program": "our DFT code", "known_error": "In our tests on 61 crystals, our DFT code and VASP agreed within 0.05 eV on a centre and 1 point on a share nine times in ten, but another choice of orbitals often changes a share by 10 to 60% of itself, and typically moves a centre by 0.1 eV, or by 0.3 for an early metal's d and 0.7 for a metal's p."}, "notes": ["Our DFT code projects the states on free atoms' orbitals, made orthogonal by Löwdin's method, and our own script averages over energy, so counts and shares are approximate.", "A shell's centre is the mean energy of the middle 80% of its filled states, over all its element's atoms, and its marks are the means around their 10% and 90% points. Its count includes its share of the bonds, so a formally empty shell has one too.", "Energies are from the Fermi level, and states are counted down to −12 eV, or −17 for Y 4d. A shell may have gaps between its marks, so its centre is a mean and needn't be a level. Weight in a distant band can pull a mark far out, and the centre too.", "Densities of states are of both spins, and are converged to about 5%, except beside narrow peaks and in dips. Those at the Fermi level are averaged over about 0.1 eV, so beside a steep edge they take in its tail.", "The rest of the states lies in shells that aren't named, such as most elements' outer s, or in no orbital, as between the atoms. Most metals' empty p shells aren't projected on, so their neighbours' counts and shares take in part of that weight.", "The d shell of Y is wide enough to take in part of the neighbours' states, so its weight in the filled states and at the Fermi level can be too high."], "structure": {"cell": {"a": 7.417, "c": 3.832}, "sites": [["Y", "3f", 0.3849, 0, 0], ["Ag", "2d", "1/3", "2/3", 0.5], ["Ag", "3g", 0.7678, 0, 0.5]], "relaxed_in": "r²SCAN", "starting_structure": "a calculated one from the Alexandria database"}, "values": {"filled_shells": {"Y 4d": {"electrons_per_atom": 2.1, "centre_eV": -2.12, "lower_mark_eV": -5.7, "upper_mark_eV": -0.2}, "Ag 4d": {"electrons_per_atom": 9.8, "centre_eV": -5.28, "lower_mark_eV": -6.0, "upper_mark_eV": -4.4}}, "states_at_the_fermi_level_per_eV_per_atom": 0.58, "mean_states_per_eV_per_atom_in_ranges_from_the_fermi_level": {"−1.5 to 0 eV": 0.45, "−0.3 to 0 eV": 0.67, "0 to 0.3 eV": 0.77, "0 to 1.5 eV": 0.74}, "shares_at_the_fermi_level_percent": {"Y 4d": 66, "Ag 4d": 4, "the rest": 30}, "states_at_the_fermi_level_per_eV_per_atom_of_its_element": {"Y 4d": 1.03, "Ag 4d": 0.037}}, "ground_state": {"method": "r²SCAN", "program": "our DFT code", "energy_above_hull_meV_per_atom": 70, "magnetic_order": "none"}, "repeats": [{"of": "the analysis of the shells", "report": ["Our own script projected VASP's r²SCAN states of our DFT code's structure on free atoms' orbitals, made orthogonal by Löwdin's method, so counts and shares are approximate.", "Filled states per atom, of the shells that this analysis covers, with their centre, and in brackets their mean energies around the 10% and the 90% mark: Y 4d, 2.1 electrons at −2.13 eV (−5.68 to −0.20); Ag 4d, 9.7 electrons at −5.27 eV (−6.03 to −4.40).", "Energies are from the Fermi level, and states are counted down to −12 eV, or −17 for Y 4d. A shell may have gaps between its marks, and a little weight in a distant band can pull either one far out. The d shell of Y is wide enough to take in part of its neighbours' states, so its count can be too high."]}, {"of": "the analysis of the Fermi level", "report": ["Our own script projected VASP's r²SCAN states of our DFT code's structure on free atoms' orbitals, made orthogonal by Löwdin's method, so counts and shares are approximate.", "States at the Fermi level, per eV and per atom of each element: Y 4d 1.045 and Ag 4d 0.038. So the states there are 66% Y 4d, 4% Ag 4d and 30% in other orbitals. The d shell of Y is wide enough to take in part of its neighbours' states, so its share can be too high.", "All the states, of both spins, per eV and atom: 0.590 at the Fermi level. Below it they average 0.673 over 0.3 eV and 0.450 over 1.5 eV, and above it 0.781 and 0.739.", "Within 1.5 eV of the Fermi level, and averaged over about 0.1 eV, that density is highest (1.09) at +0.65 eV, and stays above half of that from −0.47 to +1.23 eV. It is lowest (0.31) at −1.00 eV."]}], "notes_on_the_results": {"notes": ["Within 1.5 eV of the Fermi level the density of states, per eV and atom and averaged over about 0.1 eV, is highest (1.11) at +0.65 eV. It stays above half of that from −0.47 to +1.23 eV. Within 1.5 eV of the Fermi level it is lowest (0.31) at −1.00 eV."]}, "run_times": {"this_property": ["Our DFT code, r²SCAN single point with density of states (8 atoms, 324 k-points, 1,700-point k-mesh for the density of states): 60 s on 4 vCPUs (AMD EPYC)."]}}